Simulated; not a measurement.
{"series": "Permittivity and gap: anatase TiO₂ with n times 4 Ta for Ti and 1 Ti vacancy, in the lowest arrangement found, stress-free", "what_changes": "the share", "about": "These values are gathered from the members' own records, and the series may have further members that aren't given here. A pair of members is compared in the methods that have both. The methods disagree on it if two put it in opposite orders, each by more than any stated margin, and it's otherwise too close to tell if one is within that margin. Signs are counted likewise. A percentage is null where the mean size is within the margin. Agreement between methods doesn't show that they're right.", "quantities": [{"quantity": "1000 over the mean static permittivity", "methods_and_checks": [{"for": ["n = 0"], "about": "DFT in VASP at 0 K, in small ordered cells, from structures that the learned potential PET-MAD proposed. Each functional has its own relaxations. A ferroelectric cell's permittivity is that of one frozen domain. So a dopant or strain that makes it more polar can lower it here, and yet raise it at room temperature, by bringing the Curie point nearer. No such permittivity has a check against measurements. Of the checks against measurements that bear on such cells, r²SCAN+rVV10 passed 1 and missed 2, as the members' records say."}, {"for": ["n = 1 in 16 formula units, Ti₁₁Ta₄O₃₂", "n = 1 in 12 formula units, Ti₇Ta₄O₂₄"], "about": "DFT in VASP at 0 K, in small ordered cells, from structures that the learned potential PET-MAD proposed. Each functional has its own relaxations. A ferroelectric cell's permittivity is that of one frozen domain. So a dopant or strain that makes it more polar can lower it here, and yet raise it at room temperature, by bringing the Curie point nearer. No such permittivity has a check against measurements. Of the checks against measurements that bear on such cells, r²SCAN+rVV10 passed 1 and missed 3, as the members' records say. It missed the check of changes with doping and alloying. A doped cell is one arrangement in one shape of cell, either of which can decide the sign of a change."}], "members": [{"member": "n = 0", "r²SCAN+rVV10": 21.0, "PBEsol": 19.3, "LDA": 22.4}, {"member": "n = 1 in 16 formula units, Ti₁₁Ta₄O₃₂", "note": "As the cell repeats, its added Ta atoms form endless sheets of sites under 4 Å apart. By formal charges, its ions' shifts give a polarisation in µC/cm² of 0 in r²SCAN+rVV10, 0.9 in PBEsol and 2.1 in the LDA. Its own record lists a doubt.", "r²SCAN+rVV10": 12.1, "PBEsol": 7.3, "LDA": 18.0}, {"member": "n = 1 in 12 formula units, Ti₇Ta₄O₂₄", "note": "As the cell repeats, its added Ta atoms form endless rows of sites under 4 Å apart. By formal charges, its ions' shifts give a polarisation in µC/cm² of 1 in r²SCAN+rVV10, 1.1 in PBEsol and 0.9 in the LDA.", "r²SCAN+rVV10": 23.5, "PBEsol": 21.1, "LDA": 23.4}], "agreement": {"margin": 0.4, "all methods": {"on_each_member's_sign": {"agree": 3, "disagree": 0}, "on_each_pair's_order": {"agree": 3, "disagree": 0}}, "PBEsol against r²SCAN+rVV10": {"on_each_member's_sign": {"agree": 3, "disagree": 0}, "on_each_pair's_order": {"agree": 3, "disagree": 0}, "mean_difference": -2.97, "mean_absolute_difference_as_percent_of_the_mean_size": 15.7, "mean_absolute_difference_in_changes_between_members_as_percent_of_their_mean_size": 27.2}, "LDA against r²SCAN+rVV10": {"on_each_member's_sign": {"agree": 3, "disagree": 0}, "on_each_pair's_order": {"agree": 3, "disagree": 0}, "mean_difference": 2.4, "mean_absolute_difference_as_percent_of_the_mean_size": 13.1, "mean_absolute_difference_in_changes_between_members_as_percent_of_their_mean_size": 52.6}}}, {"quantity": "the permittivity between fields of ±1 MV/cm along the most polarisable axis", "methods_and_checks": [{"for": ["n = 0"], "about": "DFT in VASP at 0 K, in small ordered cells, from structures that the learned potential PET-MAD proposed. Each functional has its own relaxations. Of the checks against measurements that bear on such cells, r²SCAN+rVV10 passed none and missed 1, as the members' records say."}, {"for": ["n = 1 in 16 formula units, Ti₁₁Ta₄O₃₂", "n = 1 in 12 formula units, Ti₇Ta₄O₂₄"], "about": "DFT in VASP at 0 K, in small ordered cells, from structures that the learned potential PET-MAD proposed. Each functional has its own relaxations. Of the checks against measurements that bear on such cells, r²SCAN+rVV10 passed none and missed 1, as the members' records say. A doped cell is one arrangement in one shape of cell, either of which can decide the sign of a change."}], "members": [{"member": "n = 0", "r²SCAN+rVV10": 57.3, "PBEsol": 62.6, "LDA": 53.1}, {"member": "n = 1 in 16 formula units, Ti₁₁Ta₄O₃₂", "note": "As the cell repeats, its added Ta atoms form endless sheets of sites under 4 Å apart. Its own record lists a doubt.", "r²SCAN+rVV10": 87.6, "PBEsol": 105.0, "LDA": 66.3}, {"member": "n = 1 in 12 formula units, Ti₇Ta₄O₂₄", "note": "As the cell repeats, its added Ta atoms form endless rows of sites under 4 Å apart.", "r²SCAN+rVV10": 52.7, "PBEsol": 59.0, "LDA": 50.2}], "agreement": {"margin": 2.0, "all methods": {"on_each_member's_sign": {"agree": 3, "disagree": 0}, "on_each_pair's_order": {"agree": 3, "disagree": 0}}, "PBEsol against r²SCAN+rVV10": {"on_each_member's_sign": {"agree": 3, "disagree": 0}, "on_each_pair's_order": {"agree": 3, "disagree": 0}, "mean_difference": 9.67, "mean_absolute_difference_as_percent_of_the_mean_size": 14.7, "mean_absolute_difference_in_changes_between_members_as_percent_of_their_mean_size": 34.7}, "LDA against r²SCAN+rVV10": {"on_each_member's_sign": {"agree": 3, "disagree": 0}, "on_each_pair's_order": {"agree": 3, "disagree": 0}, "mean_difference": -9.33, "mean_absolute_difference_as_percent_of_the_mean_size": 14.2, "mean_absolute_difference_in_changes_between_members_as_percent_of_their_mean_size": 53.9}}}, {"quantity": "the gap, in eV", "methods_and_checks": [{"for": ["n = 0"], "about": "DFT in VASP at 0 K, in small ordered cells, from structures that the learned potential PET-MAD proposed. Each functional has its own relaxations, but for the hybrids and any G₀W₀, which are on the r²SCAN+rVV10 structures. Of the checks against measurements that bear on such cells, HSE06 passed 1 and missed none, as the members' records say."}, {"for": ["n = 1 in 16 formula units, Ti₁₁Ta₄O₃₂", "n = 1 in 12 formula units, Ti₇Ta₄O₂₄"], "about": "DFT in VASP at 0 K, in small ordered cells, from structures that the learned potential PET-MAD proposed. Each functional has its own relaxations, but for the hybrids and any G₀W₀, which are on the r²SCAN+rVV10 structures. Of the checks against measurements that bear on such cells, HSE06 passed 1 and missed none, as the members' records say. A doped cell is one arrangement in one shape of cell, either of which can decide the sign of a change."}], "members": [{"member": "n = 0", "r²SCAN+rVV10": 2.55, "PBEsol": 2.14, "LDA": 2.11, "HSE06": 3.69, "dielectric-dependent hybrid": 3.5, "G₀W₀": 3.91}, {"member": "n = 1 in 16 formula units, Ti₁₁Ta₄O₃₂", "note": "As the cell repeats, its added Ta atoms form endless sheets of sites under 4 Å apart. Its own record lists a doubt.", "r²SCAN+rVV10": 2.37, "PBEsol": 1.99, "LDA": 2.02, "HSE06": 3.5, "dielectric-dependent hybrid": 3.44}, {"member": "n = 1 in 12 formula units, Ti₇Ta₄O₂₄", "note": "As the cell repeats, its added Ta atoms form endless rows of sites under 4 Å apart.", "r²SCAN+rVV10": 2.76, "PBEsol": 2.36, "LDA": 2.33, "HSE06": 3.91, "dielectric-dependent hybrid": 3.92}], "agreement": {"margin": 0.02, "all methods": {"on_each_member's_sign": {"agree": 3, "disagree": 0}, "on_each_pair's_order": {"agree": 3, "disagree": 0}}, "PBEsol against r²SCAN+rVV10": {"on_each_member's_sign": {"agree": 3, "disagree": 0}, "on_each_pair's_order": {"agree": 3, "disagree": 0}, "mean_difference": -0.397, "mean_absolute_difference_as_percent_of_the_mean_size": 15.5, "mean_absolute_difference_in_changes_between_members_as_percent_of_their_mean_size": 7.7}, "LDA against r²SCAN+rVV10": {"on_each_member's_sign": {"agree": 3, "disagree": 0}, "on_each_pair's_order": {"agree": 3, "disagree": 0}, "mean_difference": -0.407, "mean_absolute_difference_as_percent_of_the_mean_size": 15.9, "mean_absolute_difference_in_changes_between_members_as_percent_of_their_mean_size": 23.1}, "HSE06 against r²SCAN+rVV10": {"on_each_member's_sign": {"agree": 3, "disagree": 0}, "on_each_pair's_order": {"agree": 3, "disagree": 0}, "mean_difference": 1.14, "mean_absolute_difference_as_percent_of_the_mean_size": 44.5, "mean_absolute_difference_in_changes_between_members_as_percent_of_their_mean_size": 5.1}, "dielectric-dependent hybrid against r²SCAN+rVV10": {"on_each_member's_sign": {"agree": 3, "disagree": 0}, "on_each_pair's_order": {"agree": 3, "disagree": 0}, "mean_difference": 1.06, "mean_absolute_difference_as_percent_of_the_mean_size": 41.4, "mean_absolute_difference_in_changes_between_members_as_percent_of_their_mean_size": 53.8}}}]}